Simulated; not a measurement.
{"formula": "Ba4ZrN4", "space_group": "P-1", "property": "surface energy and band edges", "of": {"face": "(-1 1 3)", "termination": "N (out of Ba2ZrN2), with Ba (out of BaN) at 0.27 Å, N (out of BaN) at 1.81 Å, Ba2ZrN (out of Ba2ZrN2) at 2.03 Å and BaN at 2.24 Å beneath it as cut"}, "method": {"name": "r²SCAN on a slab, with HSE06 for the band edges that are marked so", "program": "dft", "known_error": "In our tests on ten faces, ionisation energies were on average 0.4 eV off in HSE06 and 0.8 in r²SCAN, and up to 1.1 and 1.7 too low (MgO), and seven faces' affinities 0.3 and 0.4 eV off on average, and up to 0.9 and 1.2; the surface energy is untested."}, "notes": ["The band edges are the crystal's own, and leave out the face's states in the gap.", "The cut isn't flat, but goes round some atoms.", "The slab is bare and stoichiometric. A learned potential (PET-OMat) chose its cut and starting positions, from which r²SCAN relaxed it, with its middle held. A reconstruction may have been missed.", "The remaining notes are on the crystal's structure and ground state.", "The gap in r²SCAN is typically 20 to 30% too narrow, by our tests."], "caution": "Some of these results are doubtful; see the notes after them.", "structure": {"cell": {"a": 6.857, "b": 6.87, "c": 9.99, "alpha": 71.71, "beta": 78.7, "gamma": 65.79}, "sites": [["Ba", "2i", 0.2152, 0.4766, 0.118], ["Ba", "2i", 0.2367, 0.9204, 0.3378], ["Ba", "2i", 0.2453, 0.2618, 0.5351], ["Ba", "2i", 0.2824, 0.008, 0.9368], ["Zr", "2i", 0.2801, 0.6578, 0.7419], ["N", "2i", 0.0366, 0.8265, 0.8725], ["N", "2i", 0.1114, 0.6786, 0.5785], ["N", "2i", 0.4486, 0.3462, 0.8746], ["N", "2i", 0.487, 0.832, 0.6858]], "relaxed_in": "r²SCAN", "starting_structure": "a calculated one from the Materials Project", "slab": {"atoms": 126, "thickness_A": 17.8, "surface_cell": {"a": 11.53, "b": 14.11, "gamma": 101.3}}}, "values": {"surface_energy_J_per_m2": 0.72, "ionisation_energy_eV": 2.36, "electron_affinity_eV": 1.06, "ionisation_energy_hse06_eV": 2.67, "electron_affinity_hse06_eV": 0.83, "gap_at_face_eV": 0.54, "empty_surface_states_below_conduction_bottom_eV": 0.76, "tensile_surface_stress_averaged_over_directions_N_per_m": 0.9, "outer_atoms_move_out_from_slab_middle_A": {"N": -0.57}}, "ground_state": {"method": "r²SCAN", "program": "dft", "energy_above_hull_meV_per_atom": 20, "magnetic_order": "none"}, "notes_on_the_results": {"notes": ["Relaxing moves N atoms by up to 1.3 Å, so the values are of a face that has rearranged, and may no longer end as it was cut.", "The cut breaks 15.0 Ba–N (2.64 to 3.18 Å) bonds per nm², besides 1.3 Ba–N (3.55 Å) contacts, for the two new faces together.", "Another cut of this face gives 0.7 J/m²."]}, "run_times": {"this_property": ["The learned potential PET-OMat, first guess at the structure, which DFT may not use (18 atoms): 9 s on 4 vCPUs (Intel Xeon).", "The learned potential PET-OMat, screening and relaxations of candidate slabs, 3 runs (at most 128 atoms): from 67 s (1 face) to 8.5 min (20 faces) on 16 vCPUs (Intel Xeon), summing to 12 min.", "r²SCAN relaxation in a fixed cell (36 atoms, 6 k-points, cell with vacuum, 6 steps): 43 s on 4 vCPUs (Intel Xeon 6975P-C).", "r²SCAN single point, 2 runs: 25 s (18 atoms, 90 k-points) and 72 s (36 atoms, 15 k-points, cell with vacuum) on 4 vCPUs (Intel Xeon).", "r²SCAN relaxation in a fixed cell, 7 runs (cell with vacuum): from 42 s (54 atoms, 12 k-points, 6 steps) to 1.8 min (126 atoms, 4 k-points, 7 steps) on 16 vCPUs, summing to 9.2 min.", "r²SCAN single point, 13 runs: from 10 s (36 atoms, 6 k-points, cell with vacuum) to 92 s (126 atoms, 6 k-points, cell with vacuum) on 16 vCPUs, summing to 9.7 min.", "r²SCAN single point with band energies, 5 runs: from 8 s (18 atoms, 48 k-points, bands at 1 k-point) to 5.9 min (126 atoms, 6 k-points, bands at 14 k-points, cell with vacuum) on 16 vCPUs, summing to 12 min.", "r²SCAN single point with band energies (18 atoms, 18 k-points, bands at 1 k-point): 10 s on 4 vCPUs (AMD EPYC).", "HSE06 single point with band energies (18 atoms, 48 k-points, bands at 2 k-points): 21 s on 32 vCPUs (AMD EPYC).", "HSE06 single point, 4 runs (cell with vacuum): from 67 s (36 atoms, 9 k-points) to 7.7 min (90 atoms, 4 k-points) on 16 vCPUs (AMD EPYC), summing to 16 min.", "Together these used 16 vCPU-hours.", "These runs were for 4 cuts of its faces together."]}}